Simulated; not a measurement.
{"formula": "CuHg2AlTe4", "space_group": "Pmn2_1", "property": "point defect", "of": {"defect": "Si on Al's site"}, "method": {"name": "r²SCAN+rVV10 supercell at one k-point, searched from several starting structures in PBEsol, corrected for its size, and set against HSE06's band edges", "program": "VASP 6.6.1, with our DFT code for the band edges and the permittivity, and pydefect 0.10.1 for the correction"}, "notes": ["The remaining notes are on the crystal's structure and ground state.", "The ground state's two gaps alone don't show whether spin–orbit coupling has inverted the bands.", "r²SCAN+rVV10 puts Cu's and Ag's filled d levels too high, so such a compound's gap is typically 0.6 to 1.1 eV too narrow, and can close.", "With spin–orbit coupling a gap in r²SCAN+rVV10 is usually too narrow, unless the bands are inverted, so it needn't be nearer the real one than the gap without."], "caution": "Some of these results are doubtful; see the notes after them.", "structure": {"cell": {"a": 8.758, "b": 7.67, "c": 7.291}, "sites": [["Cu", "2a", 0, 0.1577, 0], ["Hg", "4b", 0.2475, 0.3282, 0.4918], ["Al", "2a", 0, 0.8324, 0.4999], ["Te", "2a", 0, 0.1446, 0.6475], ["Te", "2a", 0, 0.8524, 0.1398], ["Te", "4b", 0.244, 0.3191, 0.1053]], "relaxed_in": "r²SCAN+rVV10", "starting_structure": "a calculated one from the Alexandria database"}, "values": {"host_band_gap_eV": 1.01, "stable_charges": [1, -1], "transition_levels": [{"charges": "+1/-1", "above_valence_band_eV": 0.89, "below_conduction_band_eV": 0.12}], "formation_energy_with_fermi_level_at_valence_band_top_eV": {"+1": 0.04, "-1": 1.81, "-2": 3.48}, "formation_energy_with_fermi_level_in_mid_gap_eV": 0.55, "growth_for_these_energies": {"favours_the_defect": "most", "chemical_potentials_from_elements_at_0_K_eV": {"Si": -0.1, "Al": -1.22}, "in_equilibrium_with": ["the phases into which the crystal would decompose, in its place", "solid HgTe from the Materials Project", "solid CuAlTe₂ from the Materials Project", "solid Cu₄Si from our own calculations", "solid Hg₂SiTe₄ (structure by analogy)", "solid Cu₂HgSiTe₄ from the Materials Project"]}}, "ground_state": {"method": "r²SCAN+rVV10", "program": "our DFT code", "energy_above_hull_meV_per_atom": 7, "magnetic_order": "none"}, "notes_on_the_results": {"notes": ["Charges from +1 to −3 were calculated, in a supercell of 48 atoms whose images lie 10.6 Å apart. There, at one mean-value k-point, away from Γ, VASP relaxed 22 defect structures with PBEsol, and then, with r²SCAN+rVV10, the best at each charge that the defect held. A relaxation stops, often at its first step in the second functional, once it is predicted to gain under 4 meV more in the first or 8 meV in the second, and that gain is counted. One that runs out of steps may have up to 50 meV left. The size correction (after Kumagai and Oba) uses a static permittivity of 13.6 to 15.5 by axis, from our DFT code's perturbation theory with r²SCAN. That functional gives this crystal a direct gap of only 0.54 eV, so the permittivity is a rough one, from a coarse k-mesh that avoids the points of high symmetry.", "Aligned by the mean electrostatic potential, HSE06's valence-band top lies 0.31 eV below r²SCAN+rVV10's, and its conduction-band bottom 0.18 eV above r²SCAN+rVV10's, whose gap is 0.52 eV with the supercell's settings. These values leave out spin–orbit coupling, which narrows the ground state's gap by 0.19 eV. Unless it is said below, a deep level stays put while those edges move, so its depth changes by that edge's shift.", "The level (+1/−1) takes more than one electron at once (negative U), and there the charge 0 lies 0.12 eV higher by a hydrogen-like estimate.", "At a charge of +1, it has 4 Te at 2.55 to 2.57 Å, where Al had 4 Te at 2.63 Å. At a charge of −1, it has 1 Cu at 2.54 Å and 3 Te at 2.67 to 2.71 Å, where Al had 4 Te at 2.63 Å (of which 1 Te is now 4.41 Å away), and lies 2.0 Å off the site.", "These energies put the crystal 7 meV per atom above its competing phases of other formulas, which is within the functional's error, so it is taken as level with them, which narrows the chemical potentials' range or fixes them.", "With the Fermi level at the valence-band top, the formation energy is 5.13 eV at a charge of −3. By these runs that charge is never stable, and in a larger cell the defect may not keep it.", "At a charge of −2, where it isn't stable, the last carriers may be the band's own, which only so small a cell holds near the defect. At a charge of −1 it has moved so far that it is really an interstitial beside a vacancy. Only the nearest neighbours are listed, so longer bonds may be left out."], "on_the_method": {"known_error": "Twenty donors' levels were 0.15 eV from measured ones on average, but the seven deeper than 0.1 eV were 0.4 off and the worst 1.4; formation energies were 0.5 eV off for Schottky and Frenkel pairs, nearly all in halides, and a like calculation of neutral oxygen vacancies was 0.8 eV off."}}, "run_times": {"this_property": ["Our DFT code, r²SCAN single point, 2 runs (16 atoms): 10 s (24 k-points) and 51 s (96 k-points) on 4 vCPUs.", "Our DFT code, r²SCAN single point with band energies, 2 runs (16 atoms): 12 s (54 k-points, bands at 4 k-points) and 19 s (48 k-points, bands at 74 k-points) on 16 vCPUs (Intel Xeon).", "Our DFT code, r²SCAN single point with band energies (16 atoms, 48 k-points, bands at 4 k-points): 52 s on 4 vCPUs (Intel Xeon Platinum 8488C).", "Our DFT code, HSE06 single point with band energies (16 atoms, 36 k-points, bands at 1 k-point): 3.7 min on 32 vCPUs (Intel Xeon).", "Our DFT code, HSE06 single point (16 atoms, 36 k-points): 1.9 min on 32 vCPUs (Intel Xeon).", "Our DFT code, r²SCAN DFPT permittivity and Born charges with their ground state (16 atoms, 3×3×3 k-mesh): 8.8 min on 16 vCPUs (AMD EPYC).", "Our DFT code, r²SCAN DFPT Γ-point phonons with their ground state (16 atoms, 3×3×3 k-mesh): 1.7 h on 16 vCPUs (AMD EPYC).", "pydefect, finite-size charge corrections, 23 runs: 2 to 4 s each on 4 vCPUs (Intel Xeon), summing to 58 s.", "Its runs, timed or not, include those on the perfect crystal, and any on an element, but not those behind its hull of competing phases."]}}